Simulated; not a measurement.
{"formula": "Ba3HfIr2O9", "space_group": "P6_3/mmc", "property": "Mössbauer parameters", "of": {"nucleus": "193Ir"}, "method": {"name": "r²SCAN", "program": "dft", "known_error": "These runs use's own PAW data, which differ from the ground state's."}, "notes": ["Spin–orbit coupling is left out, which can move the gradients at and beside Hf and Ir. In our tests it moved some heavy elements' by next to nothing, and Bi's in Bi₂Se₃ by over half.", "The remaining notes are on the crystal's structure and ground state.", "The ground state's band edges weren't searched for again with spin–orbit coupling, so its gap with that may be too wide. The ground state's two gaps alone don't show whether spin–orbit coupling has inverted the bands."], "caution": "The crystal's structure or ground state is in some doubt; see the notes after the results.", "values": {"sites": {"Ir": {"isomer_shift_mm_per_s": -0.93, "quadrupole_splitting_mm_per_s": 6.51, "Vzz_1e21_V_per_m2": 42.2, "asymmetry": 0, "Vzz_axis": "along c"}}}, "structure": {"cell": {"a": 5.799, "c": 14.275}, "sites": [["Ba", "2b", 0, 0, 0.25], ["Ba", "4f", "1/3", "2/3", 0.0935], ["Hf", "2a", 0, 0, 0], ["Ir", "4f", "1/3", "2/3", 0.6638], ["O", "6h", 0.506, 0.012, 0.25], ["O", "12k", 0.1695, 0.339, 0.5825]], "relaxed_in": "r²SCAN", "starting_structure": "a guess, made by putting other elements into another crystal's structure, and relaxing or resizing it with learned potentials"}, "ground_state": {"method": "r²SCAN", "program": "dft", "energy_above_hull_meV_per_atom": 0, "magnetic_order": "none"}, "notes_on_the_results": {"notes": ["The parameters are for atoms at rest. Velocities are for the γ ray of 73 keV. The splitting has the sign of eQVzz, for the ground level's tabulated quadrupole moment Q of +751 mb (Stone, IAEA, INDC(NDS)-0833, 2021).", "By Löwdin's projections in the DFT code, Ir's d orbitals hold 7.04 electrons, and dxy + dx²−y² − (dxz + dyz)/2 − dz² is +0.53, with z along the axis of Vzz. These counts move charge from anions to cations, so they compare only between sites with like neighbours, and to about 0.03 electron. A positive imbalance makes Vzz more positive, but uneven p orbitals, which aren't counted, often outweigh it.", "The isomer shift is against Ir metal, from the density at the nucleus by a straight line that is fitted to the measured shifts of 7 sites. So few sites make the known error itself unsure, and five of them are complex ions, which we calculated in salts of our own choice.", "The remaining notes are on the crystal's structure and ground state.", "The ground state's bands, in r²SCAN, touch or overlap only slightly, and that functional can close a real gap."]}, "run_times": {"this_property": ["r²SCAN single point with electric field gradients (30 atoms, 324 k-points): 2.0 min on 4 vCPUs (Intel Xeon).", "r²SCAN single point with electric field gradients on a coarser k-mesh as a check (30 atoms, 147 k-points): 20 s on 4 vCPUs (Intel Xeon).", "r²SCAN single point (30 atoms, 324 k-points): 27 s on 16 vCPUs (AMD EPYC).", "Together these used 17 vCPU-minutes."]}}